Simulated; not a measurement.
{"property": "capture of carriers at a defect's level", "host": "α-Al₂O₃", "formula": "Al2O3", "space_group": "R-3c", "defect": "Cl on a site of O next to Hf on a site of Al", "symbol": "Cl_O–Hf_Al", "level": "(-2/-3)", "series": ["Capture at the levels of Cl_O–Hf_Al in α-Al₂O₃", "Capture at the (-2/-3) level of Cl_O in α-Al₂O₃, alone and with a neighbouring defect", "Capture at the (-2/-3) level of Hf_Al in α-Al₂O₃, alone and with a neighbouring defect"], "method": "Every value is calculated by DFT, and not measured, in our plane-wave PAW DFT code. Each is under its method's name: the screened hybrid HSE06; DD-r²SCAN, which is r²SCAN with a share of 1/ε∞ = 0.322 of unscreened exact exchange; the middle-range hybrid HISS; or plain r²SCAN, whose gap is too narrow. The cell has 190 sites, on r²SCAN's lattice, with one mean-value k-point and smooth cutoffs centred on 510 eV (HSE06 and HISS) and 540 eV (DD-r²SCAN and r²SCAN). Each charge's start came from a search of many sites, shapes and spins in r²SCAN and HSE06, on an earlier build. HSE06 relaxed those starts. To find two states that a downhill path joins, one charge's structure is then given the other charge and relaxed. Each method relaxed both states at those spins, and followed each along the line through the minima, with closed shells kept unpolarised. Lower electronic states were searched for at both minima's structures, and not at the other points. The points take a looser SCF tolerance than the default, which moved a test's energy by under 0.2 meV. Where the carrier leaves its orbital on the defect, the difference of the two curves is extended as a straight line. Levels have Kumagai and Oba's correction (Phys. Rev. B 89, 195205), and count from that method's own band edges. The ions beyond the cell are added, as a second vibration that a point charge displaces, to the relaxation energies, Huang–Rhys factors, light, barriers and cross-sections. Cross-sections follow Alkauskas, Yan and Van de Walle (Phys. Rev. B 90, 075202), on each method's anharmonic curves. All take HSE06's electron–phonon coupling with the bands within 26 meV of the edge, uncorrected for the cell's charge, and a point charge's Sommerfeld factor at HSE06's harmonic mean mass. That analysis is by our own code. There is no spin–orbit coupling, dispersion term, vibrational entropy or narrowing of the gap by vibrations.", "lab_check": {"result": "This kind missed most of the marks that were set before it was compared with measurements. Only its levels passed. The figures are HSE06's, mostly for Si, Ge and GaN, and no gate oxide or silicon nitride was checked.", "levels": "Passed in HSE06 and DD-r²SCAN, and missed in the other two. 55 of 57 were found, and missed by 0.13 eV on average (10% of the gap), and by up to 0.67. DD-r²SCAN's missed by 0.13, HISS's by 0.18 and r²SCAN's by 0.28. Differences within a host missed by 0.14 eV, which is 90% of their mean size, though those over 0.2 eV had the right sign in 93% of pairs. The only three in oxides (Ga₂O₃ and ZnO) were all about 0.4 eV too shallow (34 to 71% of their depth). HSE06's gaps of GaN and AlN are 8% too narrow, and the other hybrids' 5 to 16% too wide. Oxides' gaps may be further off.", "relaxation_energies": "Missed. 20 were too large by 0.17 eV on average (53% of the measured mean), as an offset and not a factor, and the other hybrids' were larger still. In GaN about 0.07 eV of that comes from how the measured ones are defined. Changes within a host were good to 28%, and those over 0.1 eV had the right sign in 96% of pairs. Ten phonon energies were 37% too low, largely as they leave out the ions beyond the cell.", "light": "Missed. All 16 energies were too low, by 0.45 eV on average (17%; DD-r²SCAN's missed by 12% and HISS's by 11%) and by up to 1.3 in ZnO, though changes over 0.2 eV within a host all had the right sign. Ten widths in GaN were within 11% on average, but their order was unreliable.", "cross_sections": "Missed badly. 30 of 44 got a value. The 16 that release under three times their relaxation energy were off by a median factor of 10, and by up to 10⁵. The other 14 were off by a median factor of about 6,000, and by up to 10¹⁰ or more, nearly all too low, as were all 7 at attractive centres.", "barriers": "Missed. The cross-sections' own had a value for only 11, which missed by 0.02 eV on average, or as much as their size. Of the 16 classical barriers on the curves, 8 were under 0.1 eV, and the rest were 0.12 to 2.3 eV. So a high barrier or a small cross-section here doesn't show that the real capture is slow."}, "known_error": "A random sample, of 69 levels of 25 defects, was repeated in HSE06 in a cell about twice as large, at one k-point. In gaps over 2 eV the levels moved by 0.3% of the gap on average, the relaxation energies by 1.5% of their mean and the barriers by 5% of theirs. In narrower gaps those were 1.3%, 7% and 27%, the last mostly in a few cases. Cross-sections typically moved under twofold, but at worst by over 10⁵ (in Ge). By the later, fuller set of those repeats, about one in nine distances between the minima, and one in seven Huang–Rhys factors, moved by 10% or more. Searching 26 crossings in all coordinates changed their barriers by about 20% of their mean, and lowered 5 by over 0.1 eV. In a small cell, VASP's HSE06 repeated 172 sums of the two relaxation energies to 0.3% of their mean in the wider gaps, and to 0.5% in the narrower. In one more it ended in another electronic state, and was 55% higher. A barrier that rests on an extended curve is rough. Searching 61 defects again, with three times the random moves, found a lower state at 7 of their 183 stable charges (4%).", "definitions": "Q is the mass-weighted distance along the straight line from the higher charge's minimum (x = 0) to the lower's (x = 1). A charge's relaxation energy is its energy at the other's structure above its own minimum. Its phonon energy is from the cell's curvature along Q about that minimum, and its Huang–Rhys factor counts the phonons in its relaxation. A barrier on the curves is the least classical energy at which the two states meet, with the carrier at its band's edge. Tunnelling or a crossing off the line can make a real activation energy far lower, and a repulsive centre's field adds to it. Marcus's is (released − λ)²/4λ, for the mean relaxation energy λ, where the two are within twofold. A capture is inverted if it releases more than the final charge's relaxation energy. Light's energies are vertical ones, between the level and that band's edge. They're given where they lie in the gap and both charges keep the carrier on the defect, and don't show that it glows. A width is at half height, for a Gaussian. It takes one vibration along the line for all those in the cell, and so is narrower than they would give wherever soft and stiff ones both take part. A cross-section is for direct capture by many phonons alone, into one final structure, and is the coefficient over √(3kT/m), with the density-of-states mass. It leaves out capture through excited or hydrogen-like states, other vibrations, Auger capture and light, so a real one can be far larger. The carrier is taken to be in its band, though many oxides trap holes by themselves. A host's atom between the sites, with an empty site beside it, has sometimes just swung aside by about 1 Å, with its bonds whole. A small v is a vacancy.", "notes_with_values_in_HSE06_unless_they_name_another_method": ["Some of these results are doubtful; see the notes after them."], "band_gap_eV": {"HSE06": 8.11, "DD-r²SCAN": 10.15, "HISS": 9.45, "r²SCAN": 7.15}, "level_above_valence_band_eV": {"HSE06": 7.97, "DD-r²SCAN": 9.08, "HISS": 8.72, "r²SCAN": 7.17}, "distance_between_the_minima_u½Å": {"HSE06": 1.71, "DD-r²SCAN": 1.68, "HISS": 1.67, "r²SCAN": 1.7}, "longest_move_of_an_atom_Å": {"HSE06": 0.15, "DD-r²SCAN": 0.15, "HISS": 0.15, "r²SCAN": 0.15}, "part_of_each_relaxation_energy_from_ions_beyond_the_cell_eV": 0.39, "states": [{"charge": -2, "net_spin_μB": 0, "structure_in_HSE06": "One Al lies between the sites, with 3 O at 1.78 to 1.96 Å and 1 Cl at 2.22 Å. One O lies between the sites, with 3 Al at 1.82 to 1.93 Å, 1 Hf at 1.97 Å and 3 O at 2.11 to 2.37 Å. One Cl lies 0.46 Å from a 4-fold site of O, with 3 Al at 2.22 to 2.26 Å, 1 Hf at 2.45 Å and 7 O at 2.50 to 2.85 Å. One Hf lies 0.31 Å from a 6-fold site of Al, with 5 O at 1.97 to 2.31 Å and 1 Cl at 2.45 Å. A 6-fold site of Al is empty, 1.73 Å from the Al, 4.58 Å from the O and 1.66 Å from the Cl. A 4-fold site of O is empty, 2.12 Å from the Al, 1.25 Å from the O and 3.13 Å from the Cl. The two empty sites are 3.43 Å apart.", "relaxation_energy_eV": {"HSE06": 1.08, "DD-r²SCAN": 1.11, "HISS": 1.11, "r²SCAN": 1.07}, "phonon_energy_meV": {"HSE06": 45, "DD-r²SCAN": 47, "HISS": 47, "r²SCAN": 45}, "Huang_Rhys_factor": {"HSE06": 19.0, "DD-r²SCAN": 19.0, "HISS": 19.0, "r²SCAN": 19.0}}, {"charge": -3, "net_spin_μB": 1, "structure_in_HSE06": "One Al lies between the sites, with 3 O at 1.78 to 1.99 Å and 1 Cl at 2.23 Å. One O lies between the sites, with 3 Al at 1.84 to 1.85 Å, 1 Hf at 2.01 Å and 3 O at 2.13 to 2.36 Å. One Cl lies 0.52 Å from a 4-fold site of O, with 3 Al at 2.22 to 2.25 Å, 1 Hf at 2.44 Å and 7 O at 2.48 to 2.84 Å. One Hf lies 0.34 Å from a 6-fold site of Al, with 5 O at 2.01 to 2.33 Å, 1 Cl at 2.44 Å and 1 Al at 2.56 Å. A 6-fold site of Al is empty, 1.71 Å from the Al, 4.60 Å from the O and 1.65 Å from the Cl. A 4-fold site of O is empty, 2.11 Å from the Al, 1.30 Å from the O and 3.19 Å from the Cl. The two empty sites are 3.43 Å apart. Of the host's other atoms, these have drawn apart: Al–O from 1.86 to 2.42 Å.", "relaxation_energy_eV": {"HSE06": 1.06, "DD-r²SCAN": 1.11, "HISS": 1.1, "r²SCAN": 1.03}, "phonon_energy_meV": {"HSE06": 44, "DD-r²SCAN": 46, "HISS": 46, "r²SCAN": 44}, "Huang_Rhys_factor": {"HSE06": 19.0, "DD-r²SCAN": 19.0, "HISS": 19.0, "r²SCAN": 18.0}}], "electron_capture": {"reaction": "Cl_O–Hf_Al(-2) + e⁻ → Cl_O–Hf_Al(-3)", "centre": "repulsive", "energy_released_eV": {"HSE06": 0.15, "DD-r²SCAN": 1.07, "HISS": 0.73, "r²SCAN": -0.02}, "barrier_on_the_curves_eV": {"DD-r²SCAN": 0.0, "HISS": 0.03}, "Marcus's_barrier_eV": {"HSE06": 0.2, "DD-r²SCAN": 0.0, "HISS": 0.03, "r²SCAN": 0.27}, "absorbed_light_that_frees_the_carrier_eV": {"HSE06": 1.22, "DD-r²SCAN": 2.19, "HISS": 1.84, "r²SCAN": 1.05}, "doubts_on_the_cross_section": "With the coupling at Cl_O–Hf_Al(-2) instead, HSE06 gives 2.3e-20 cm².", "direct_multiphonon_cross_section_at_300_K_cm²": {"HSE06": 2.1e-21, "DD-r²SCAN": 2.4e-18, "HISS": 8.6e-19, "r²SCAN": 8.4e-23}, "its_range_among_the_hybrids_in_decades": 3.1, "in_HSE06": {"coupling_eV_per_u½Å": 0.058, "coupling_taken_at": "Cl_O–Hf_Al(-3)", "Sommerfeld_factor_at_300_K": 0.00023, "coefficient_at_300_K_cm³_per_s": 4e-14, "cross_section_cm²": {"150 K": 1.8e-23, "450 K": 2.8e-20}, "its_activation_energy_near_300_K_eV": 0.18}}, "hole_capture": {"reaction": "Cl_O–Hf_Al(-3) + h⁺ → Cl_O–Hf_Al(-2)", "centre": "attractive", "energy_released_eV": {"HSE06": 7.97, "DD-r²SCAN": 9.08, "HISS": 8.72, "r²SCAN": 7.17}, "barrier_on_the_curves_eV": {"HSE06": "over 2.5", "DD-r²SCAN": "over 2.5", "HISS": "over 2.5", "r²SCAN": "over 2.5"}, "Marcus's_barrier_eV": {"HSE06": "over 2.5", "DD-r²SCAN": "over 2.5", "HISS": "over 2.5", "r²SCAN": "over 2.5"}, "emitted_light_eV": {"HSE06": 6.89, "DD-r²SCAN": 7.96, "HISS": 7.61, "r²SCAN": 6.1}, "its_width_at_0_K_eV": {"HSE06": 0.63, "DD-r²SCAN": 0.65, "HISS": 0.65, "r²SCAN": 0.63}, "doubts_on_the_cross_section": "In HSE06 the capture releases over three times its relaxation energy, where one vibration gives far too little, and other routes usually take over. An attractive centre often captures much faster through its hydrogen-like states.", "direct_multiphonon_cross_section_at_300_K_cm²": {"HSE06": "under 1e-24", "DD-r²SCAN": "under 1e-24", "HISS": "under 1e-24", "r²SCAN": "under 1e-24"}, "in_HSE06": {"coupling_eV_per_u½Å": 0.032, "coupling_taken_at": "Cl_O–Hf_Al(-2)", "Sommerfeld_factor_at_300_K": 46.0}}, "agreement_between_methods": {"the_level_lies": {"in the gap's upper half": "HSE06, DD-r²SCAN and HISS", "outside the gap": "r²SCAN"}, "the_lower_barrier_on_the_curves_is": {"the electron's": "HSE06, DD-r²SCAN, HISS and r²SCAN"}, "the_electron's_capture_is": {"not inverted": "HSE06, DD-r²SCAN, HISS and r²SCAN"}, "the_hole's_capture_is": {"inverted": "HSE06, DD-r²SCAN, HISS and r²SCAN"}, "range_of_λ_among_the_hybrids_as_percent_of_its_mean": 4}, "atoms_in_HSE06": {"orbital_that_takes_the_carrier": "By Löwdin's projections at x = 0.5 and one k-point, which can make like atoms differ, it has 71% on Hf1 (mostly d), and 1% on the half of the atoms that is furthest from the defect.", "bonds_and_near_distances_that_change_most_Å_from_-2_to_-3": ["Al5–O10 2.111 → 2.203", "O6–Hf1 2.115 → 2.196", "O1–Al4 1.931 → 1.851", "Al2–O11 1.845 → 1.914", "O8–Hf1 2.179 → 2.240", "Al5–O9 2.057 → 2.118"], "columns": "atom | place at x = 0, in Å from the defect's middle | move to x = 1, in Å | moments at x = 0 and 1, in μB", "nearest_atoms": ["Cl1 | 0.46 1.03 1.44 | 0.03 0.02 0.04 | 0.00 0.08", "Hf1 | -1.18 0.69 -0.36 | 0.06 -0.01 0.04 | 0.00 0.54", "Al1 | 1.10 -0.72 0.23 | -0.04 0.00 0.01 | 0.00 0.02", "O1 | -0.91 -0.04 -2.17 | 0.05 0.07 -0.04 | 0.00 0.03", "O2 | 0.41 -2.11 1.12 | 0.00 -0.02 0.00 | 0.00 0.00", "Al2 | -1.34 -1.78 -2.46 | 0.01 0.04 0.09 | 0.00 0.02", "O3 | 2.76 -0.34 0.94 | -0.01 0.00 0.00 | 0.00 0.00", "Al3 | 0.94 -0.16 -2.09 | 0.03 0.05 0.01 | 0.00 0.00", "Al4 | -1.30 0.81 -3.86 | 0.01 0.00 0.03 | 0.00 0.00", "O4 | 2.06 -1.94 -0.96 | 0.01 -0.02 0.00 | 0.00 -0.01", "Al5 | -1.28 -1.82 0.38 | -0.03 0.04 -0.01 | 0.00 0.06", "O5 | -2.50 -0.59 -3.45 | 0.00 0.01 0.03 | 0.00 0.00", "O6 | -3.12 1.03 -1.13 | -0.01 0.00 0.01 | 0.00 0.02", "O7 | 1.85 -1.75 3.39 | 0.00 -0.01 0.00 | 0.00 0.00", "O8 | -0.18 2.46 -1.15 | 0.00 0.04 -0.07 | 0.00 0.03", "O9 | -0.57 -3.06 -1.10 | 0.00 -0.04 -0.01 | 0.00 0.00", "O10 | -2.78 -1.76 -1.11 | -0.10 -0.09 -0.06 | 0.00 0.04", "O11 | -2.04 -3.29 -3.26 | 0.02 0.01 0.00 | 0.00 0.00"]}, "curves_in_HSE06": {"columns": "x | Q in u½Å | the cell's energy in eV above its own minimum, of Cl_O–Hf_Al(-2) | of Cl_O–Hf_Al(-3). Brackets mark a point that the curve leaves out, as one charge's electrons are changing their state there or before it, and a dash one that wasn't obtained.", "points": ["-1.91 | -3.26 | 2.603 | –", "-1.41 | -2.40 | 1.403 | –", "-0.93 | -1.58 | 0.603 | (1.865)", "-0.45 | -0.77 | 0.142 | (1.310)", "0.00 | 0.00 | 0.000 | 0.664", "0.25 | 0.43 | 0.043 | 0.377", "0.50 | 0.85 | 0.172 | 0.168", "0.75 | 1.28 | 0.385 | 0.042", "1.00 | 1.71 | 0.681 | 0.000", "1.45 | 2.49 | 1.433 | 0.142", "1.93 | 3.31 | 2.524 | 0.603", "2.42 | 4.14 | 3.944 | 1.403", "2.93 | 5.01 | 5.765 | 2.604"]}, "host_crystal": {"primitive_cell_Å": ["-4.7596 0.0000 0.0000", "2.3798 -4.1219 0.0000", "-2.3798 1.3740 4.3321"], "supercell_matrix": [[-2, -3, -1], [0, 2, -1], [3, 0, -1]], "nearest_image_Å": 12.7, "means_over_directions_in_r²SCAN": {"optical_permittivity": 3.1, "static_permittivity": 10.1, "mean_longitudinal_optical_phonon_meV": 108}, "masses_of_one_band_and_valley_in_HSE06": {"electron": {"density_of_states": 0.38, "harmonic_mean": 0.38}, "hole": {"density_of_states": 2.1, "harmonic_mean": 0.9}}}, "notes_on_the_results": {"notes_with_values_in_HSE06_unless_they_name_another_method": ["In r²SCAN the level lies outside the gap, so one of the two charges would give up its carrier to a band."]}, "run_times": ["HSE06 relaxation and search for lower electronic states in our DFT code, 3 runs (190 atoms): 22 to 36 s each on one H100.", "HSE06 in our DFT code: both charges' relaxations, the points of both curves, and the searches for lower electronic states (190 atoms): 146 s on one H100.", "HSE06 relaxation of the perfect supercell, and band edges in the primitive cell, in our DFT code (190 atoms): 22 s on one H200.", "HSE06 electron–phonon couplings with the band edges in our DFT code (190 atoms): 109 s on one H100.", "DD-r²SCAN in our DFT code: both charges' relaxations, the points of both curves, and the searches for lower electronic states (190 atoms): 262 s on one H100.", "DD-r²SCAN relaxation of the perfect supercell, and band edges in the primitive cell, in our DFT code (190 atoms): 14 s on one H200.", "HISS in our DFT code: both charges' relaxations, the points of both curves, and the searches for lower electronic states (190 atoms): 232 s on one H100.", "HISS relaxation of the perfect supercell, and band edges in the primitive cell, in our DFT code (190 atoms): 28 s on one H200.", "r²SCAN in our DFT code: both charges' relaxations, the points of both curves, and the searches for lower electronic states (190 atoms): 702 s on 32 vCPUs (AMD EPYC 9755).", "r²SCAN relaxation of the perfect supercell, and band edges in the primitive cell, in our DFT code (190 atoms): 12 s on 32 vCPUs (AMD EPYC)."]}